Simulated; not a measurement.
{"material": "amorphous SiO₂/largely crystalline HfO₂ with an oxide layer of 75% Dy and 25% Zr", "family": "dipole layers between amorphous silica and largely crystalline hafnia", "design": {"dopant": "Dy", "codopant": "Zr", "share": 25}, "added_cations_1e14_per_cm2": {"Dy": 5.44, "Zr": 1.81}, "method": "Learned potentials made this structure. NEP89 quenched the two films, and PET-MAD relaxed them, and then, with every mass set to 25 u, melted the middle of the stack at 5000 K, held it at 3200 K for 4.5 ps, cooled it to 1400 K in 9 ps and then to 100 K, and relaxed it. r²SCAN in our DFT code at 500 eV (PAW, Γ point, dipole correction) then relaxed it for up to 12 steps, towards 0.12 eV/Å. Atoms tagged 0 stayed where the potentials put them, and those tagged 2 moved as one body. The undoped stacks' and crystalline oxides' values were calculated beforehand in our DFT code, with the same PAW files. A threshold shift is the vacuum step of a blank, which is the same stack with a layer of HfO₂, less this stack's. The learned potential is poor for open 4f shells, so it melted Y in place of Dy, and only the DFT relaxation tells the two apart. There Dy is trivalent, with its 4f electrons held in the core, so their levels are left out of the gap.", "check_against_measurements": "This method missed its check: for six elements, differences between mean shifts were 0.32 V off, where 0.25 was allowed and predicting no change gives 0.44. That supports a large change's direction, and not its size. The other quantities are unchecked. Measured with Dy alone, in other stacks: about −0.25 V from a 1 nm cap, of which an unknown share reached the interface (Van Elshocht et al., Journal of Vacuum Science and Technology B 27, 209, 2009). No measured shift was compared for Zr.", "limits": "There is no silicon channel, gate metal or fixed charge, and the layer was put at the interface by hand. The potentials have no explicit long-range electrostatics. PET-MAD's energies favour large dipoles more than r²SCAN's do, so it probably exaggerates differences between layers. The slab's free faces can set its gap. The melt's height is fixed by an assumed volume for each oxide, which the added thickness mostly repeats.", "note": "This is one small glass. Its step scatters from glass to glass by 0.6 to 1.2 V, depending on the layer, so only the mean of many is a prediction. A state's shares are as our DFT code divides it among the atoms, and another division would give other shares.", "caution": "Some of these results are doubtful; see the notes after them.", "zero_of_the_shifts": "The blank only adds HfO₂ to HfO₂, which should shift nothing, yet its vacuum step lies 0.26 ± 0.05 V from that of the stack with no layer, for an unknown cause. So the zero of these shifts is unsure by about that much, and those from the blank were mostly more negative than the measured ones.", "threshold_shift_of_all_cells_V": {"mean": -0.361, "standard_error": 0.074, "cells": 127, "mean_from_the_stack_with_no_layer": -0.1}, "r2SCAN": {"vacuum_step_hafnia_less_silica_eV": -0.679, "slab_gap_eV": 4.149, "highest_filled_state_shares": {"O": 0.95, "Si": 0.01, "Hf": 0.02, "Dy": 0.02, "Zr": 0.0}, "lowest_empty_state_shares": {"O": 0.4, "Si": 0.0, "Hf": 0.6, "Dy": 0.01, "Zr": 0.0}, "threshold_shift_V": -0.611, "largest_force_left_eV_per_angstrom": 0.109, "dopants": {"Dy": {"effective_coordination_number": 4.71, "oxygen_bond_angstrom": 2.234, "share_of_its_oxygens_on_Si": 0.19, "share_of_its_oxygens_on_Hf": 0.69}, "Zr": {"effective_coordination_number": 4.48, "oxygen_bond_angstrom": 2.032, "share_of_its_oxygens_on_Si": 0.0, "share_of_its_oxygens_on_Hf": 0.67}}, "Si_O_Si_bridges": 46, "oxygens_on_one_Si": 4, "O_O_bonds": 0}, "structure_from_the_learned_potentials": {"cell_angstrom": [10.5, 10.5, 29.0], "elements": "O Si O Si O O O Si Si Si Si O O O O O O O Si O O O O O O O O Si Si O O O Si Si Si Si O O O O O Si O Si Si O O Si O O O Si Si Si O O Si O O O O O O O O O O Si Si O O Si O O O Hf Hf O O O O Hf Hf O O Hf O O O Hf Hf O Hf O O O O O O Hf Hf Hf O Hf Hf O O O O O O O O O Hf Hf Hf O O O O Hf Hf O O O Hf O O Hf O Hf Hf O Hf O O O O Hf O O O O O Dy O Dy O O Zr O O O O O Dy O Zr Dy O O Dy Dy O", "tags": "000111001000100001110011001000101100001100001110000111111100111110111110122111221122221221111121112222111211111111122221222222111121212122122222111111111111111111111", "positions_angstrom": [[5.39, 8.342, 5.676], [2.246, 3.444, 5.76], [2.34, 6.485, 7.744], [3.626, 8.701, 10.88], [9.155, 5.16, 10.568], [6.092, 9.242, 12.686], [1.194, 2.421, 5.043], [0.856, 8.887, 6.259], [7.754, 4.606, 9.934], [4.861, 2.137, 6.375], [2.404, 6.354, 6.115], [0.125, 1.775, 7.368], [9.668, 10.054, 10.252], [1.341, 10.381, 5.821], [5.27, 7.155, 7.992], [6.27, 3.005, 6.387], [5.158, 4.375, 8.235], [3.207, 3.792, 9.914], [2.366, 0.454, 12.316], [8.038, 5.082, 13.084], [3.773, 2.955, 5.468], [7.704, 4.504, 8.271], [8.591, 10.265, 12.583], [5.802, 6.548, 13.107], [3.962, 6.274, 5.747], [1.108, 8.76, 7.856], [2.52, 8.004, 9.939], [6.443, 4.4, 7.24], [5.823, 9.786, 6.29], [7.312, 9.922, 5.701], [7.164, 10.462, 10.389], [1.628, 7.661, 5.52], [6.629, 5.348, 12.409], [6.262, 2.663, 11.456], [0.986, 2.712, 8.348], [5.941, 8.342, 8.848], [6.418, 5.698, 6.248], [5.719, 9.681, 7.919], [3.2, 10.25, 11.098], [0.807, 10.392, 12.319], [4.353, 1.982, 7.926], [0.433, 1.247, 5.864], [5.031, 0.62, 5.817], [8.786, 10.09, 6.254], [9.868, 0.391, 11.699], [5.073, 8.528, 10.177], [3.794, 8.008, 12.344], [1.553, 7.498, 8.758], [9.752, 8.802, 5.991], [9.444, 0.815, 5.402], [1.853, 4.984, 5.425], [2.071, 3.016, 10.803], [0.171, 5.071, 10.063], [5.127, 8.036, 13.302], [9.898, 1.981, 11.704], [2.45, 2.108, 12.066], [7.066, 10.36, 12.032], [5.198, 2.403, 10.296], [0.121, 3.906, 8.995], [8.699, 10.322, 7.869], [7.567, 8.318, 9.138], [6.664, 5.534, 10.744], [5.87, 3.829, 12.568], [0.494, 6.548, 9.538], [1.525, 1.963, 9.668], [2.088, 3.343, 7.359], [1.092, 4.33, 11.255], [8.314, 9.802, 9.379], [4.45, 3.15, 9.064], [7.579, 3.132, 10.62], [6.477, 1.368, 12.428], [5.295, 6.881, 6.39], [3.514, 4.111, 20.063], [7.757, 0.558, 23.953], [7.429, 9.308, 22.14], [4.726, 5.634, 19.83], [7.366, 0.747, 18.53], [0.94, 7.504, 20.244], [10.198, 0.563, 23.902], [4.9, 9.315, 21.944], [3.054, 10.489, 16.679], [1.864, 7.569, 18.341], [1.066, 4.058, 22.429], [2.506, 4.057, 23.955], [4.947, 7.563, 23.902], [8.902, 5.809, 23.529], [8.841, 0.567, 20.004], [7.757, 4.058, 23.957], [2.179, 2.308, 22.141], [10.158, 2.17, 19.765], [8.801, 9.274, 16.048], [0.718, 9.321, 18.154], [7.09, 4.008, 18.163], [6.162, 0.515, 20.251], [2.507, 0.558, 23.955], [0.67, 1.788, 18.12], [7.044, 9.062, 15.218], [0.877, 0.487, 20.303], [7.429, 2.31, 22.142], [3.651, 5.808, 23.53], [3.652, 9.307, 23.529], [6.316, 4.06, 22.43], [7.26, 0.74, 16.471], [10.052, 5.873, 19.839], [9.918, 9.357, 19.764], [2.179, 9.308, 22.14], [3.279, 2.205, 18.09], [5.77, 7.582, 20.185], [8.372, 5.332, 18.959], [0.37, 4.04, 20.246], [10.048, 0.308, 15.849], [6.096, 4.089, 20.225], [5.0, 1.303, 15.255], [0.402, 6.116, 18.017], [4.524, 2.451, 19.794], [1.065, 0.559, 22.429], [8.903, 2.309, 23.53], [10.198, 4.064, 23.899], [10.152, 2.316, 21.945], [8.885, 7.641, 20.02], [7.757, 7.558, 23.954], [1.066, 7.559, 22.427], [8.902, 9.308, 23.529], [2.506, 7.557, 23.953], [10.15, 9.318, 21.943], [10.15, 5.817, 21.943], [4.839, 9.462, 19.857], [10.462, 4.739, 15.066], [5.938, 2.303, 18.319], [5.511, 10.007, 15.995], [2.179, 5.807, 22.14], [2.216, 0.432, 18.548], [6.316, 7.559, 22.429], [3.597, 0.657, 20.064], [6.316, 0.558, 22.428], [8.459, 9.448, 18.124], [7.429, 5.808, 22.143], [10.198, 7.564, 23.9], [3.147, 8.99, 18.985], [3.652, 2.308, 23.531], [4.901, 2.314, 21.946], [4.947, 4.063, 23.902], [4.947, 0.56, 23.901], [4.9, 5.817, 21.945], [10.375, 8.309, 15.05], [4.105, 6.155, 16.329], [8.607, 2.531, 18.412], [9.744, 3.773, 13.056], [8.717, 7.224, 16.678], [3.438, 6.353, 18.448], [10.488, 6.488, 15.976], [7.358, 3.968, 16.27], [2.919, 0.062, 13.74], [5.773, 9.563, 17.995], [5.837, 5.715, 17.997], [1.56, 2.072, 15.352], [7.422, 7.372, 18.453], [3.97, 4.152, 15.77], [3.352, 2.269, 16.07], [1.456, 9.969, 15.206], [2.046, 7.209, 16.301], [8.841, 2.434, 14.375], [6.792, 2.572, 14.83], [10.079, 2.46, 16.188], [4.688, 8.183, 14.882]]}, "structure_after_r2SCAN": {"cell_angstrom": [10.5, 10.5, 29.0], "elements": "O Si O Si O O O Si Si Si Si O O O O O O O Si O O O O O O O O Si Si O O O Si Si Si Si O O O O O Si O Si Si O O Si O O O Si Si Si O O Si O O O O O O O O O O Si Si O O Si O O O Hf Hf O O O O Hf Hf O O Hf O O O Hf Hf O Hf O O O O O O Hf Hf Hf O Hf Hf O O O O O O O O O Hf Hf Hf O O O O Hf Hf O O O Hf O O Hf O Hf Hf O Hf O O O O Hf O O O O O Dy O Dy O O Zr O O O O O Dy O Zr Dy O O Dy Dy O", "tags": "000111001000100001110011001000101100001100001110000111111100111110111110122111221122221221111121112222111211111111122221222222111121212122122222111111111111111111111", "positions_angstrom": [[5.39, 8.342, 5.676], [2.246, 3.444, 5.76], [2.34, 6.485, 7.744], [3.623, 8.723, 10.838], [9.17, 5.156, 10.567], [6.108, 9.261, 12.579], [1.194, 2.421, 5.043], [0.856, 8.887, 6.259], [7.762, 4.623, 9.924], [4.861, 2.137, 6.375], [2.404, 6.354, 6.115], [0.125, 1.775, 7.368], [9.705, 9.973, 10.234], [1.341, 10.381, 5.821], [5.27, 7.155, 7.992], [6.27, 3.005, 6.387], [5.158, 4.375, 8.235], [3.23, 3.815, 9.904], [2.412, 0.473, 12.246], [7.987, 5.055, 13.035], [3.773, 2.955, 5.468], [7.704, 4.504, 8.271], [8.63, 10.29, 12.539], [5.778, 6.56, 13.048], [3.962, 6.274, 5.747], [1.108, 8.76, 7.856], [2.522, 7.984, 9.931], [6.443, 4.4, 7.24], [5.823, 9.786, 6.29], [7.312, 9.922, 5.701], [7.208, 10.479, 10.341], [1.628, 7.661, 5.52], [6.596, 5.351, 12.353], [6.257, 2.672, 11.419], [0.986, 2.712, 8.348], [5.941, 8.342, 8.848], [6.418, 5.698, 6.248], [5.719, 9.681, 7.919], [3.197, 10.275, 10.988], [0.85, 10.432, 12.283], [4.353, 1.982, 7.926], [0.433, 1.247, 5.864], [5.031, 0.62, 5.817], [8.786, 10.09, 6.254], [9.914, 0.396, 11.635], [5.075, 8.531, 10.163], [3.79, 8.025, 12.291], [1.553, 7.498, 8.758], [9.752, 8.802, 5.991], [9.444, 0.815, 5.402], [1.853, 4.984, 5.425], [2.094, 3.035, 10.786], [0.184, 5.079, 10.047], [5.146, 8.07, 13.209], [9.931, 1.977, 11.511], [2.5, 2.125, 12.034], [7.109, 10.383, 11.978], [5.208, 2.374, 10.26], [0.121, 3.906, 8.995], [8.699, 10.322, 7.869], [7.569, 8.303, 9.125], [6.67, 5.571, 10.692], [5.811, 3.853, 12.478], [0.476, 6.557, 9.516], [1.569, 1.975, 9.647], [2.088, 3.343, 7.359], [1.119, 4.352, 11.228], [8.344, 9.772, 9.367], [4.453, 3.149, 9.056], [7.581, 3.156, 10.605], [6.522, 1.386, 12.377], [5.295, 6.881, 6.39], [3.683, 4.148, 19.75], [7.899, 0.601, 23.65], [7.571, 9.351, 21.837], [4.879, 5.679, 19.533], [7.525, 0.791, 18.243], [1.069, 7.562, 19.936], [10.34, 0.606, 23.6], [5.042, 9.357, 21.641], [3.292, 10.469, 16.465], [2.008, 7.618, 18.052], [1.209, 4.101, 22.126], [2.648, 4.1, 23.652], [5.089, 7.606, 23.599], [9.045, 5.851, 23.226], [8.998, 0.609, 19.703], [7.899, 4.101, 23.655], [2.322, 2.351, 21.838], [10.317, 2.219, 19.468], [8.893, 9.286, 15.729], [0.89, 9.377, 17.819], [7.259, 4.068, 17.894], [6.317, 0.572, 19.954], [2.649, 0.6, 23.652], [0.851, 1.828, 17.851], [7.076, 9.028, 15.042], [1.032, 0.518, 20.008], [7.571, 2.352, 21.839], [3.794, 5.85, 23.227], [3.794, 9.35, 23.226], [6.459, 4.102, 22.127], [7.377, 0.771, 16.179], [10.194, 5.928, 19.54], [10.072, 9.401, 19.447], [2.321, 9.351, 21.838], [3.443, 2.23, 17.813], [5.921, 7.618, 19.898], [8.505, 5.413, 18.687], [0.505, 4.092, 19.943], [10.164, 0.313, 15.616], [6.253, 4.133, 19.924], [5.107, 1.339, 15.011], [0.55, 6.158, 17.721], [4.699, 2.49, 19.493], [1.208, 0.601, 22.127], [9.045, 2.352, 23.228], [10.34, 4.106, 23.596], [10.294, 2.358, 21.642], [9.023, 7.705, 19.712], [7.9, 7.601, 23.652], [1.209, 7.601, 22.124], [9.044, 9.351, 23.226], [2.649, 7.6, 23.65], [10.293, 9.36, 21.64], [10.292, 5.86, 21.641], [4.986, 9.5, 19.581], [10.559, 4.755, 14.786], [6.11, 2.351, 18.005], [5.541, 10.043, 15.792], [2.321, 5.85, 21.838], [2.389, 0.474, 18.304], [6.458, 7.601, 22.126], [3.765, 0.704, 19.795], [6.458, 0.6, 22.126], [8.616, 9.497, 17.817], [7.572, 5.85, 21.84], [10.34, 7.606, 23.597], [3.275, 9.014, 18.777], [3.794, 2.35, 23.228], [5.044, 2.357, 21.644], [5.089, 4.105, 23.599], [5.09, 0.603, 23.598], [5.042, 5.86, 21.642], [10.478, 8.321, 14.738], [4.254, 6.19, 16.076], [8.775, 2.582, 18.125], [9.748, 3.818, 12.875], [8.874, 7.264, 16.407], [3.578, 6.403, 18.165], [10.62, 6.521, 15.686], [7.551, 4.048, 16.016], [3.042, 0.016, 13.611], [5.935, 9.59, 17.75], [5.97, 5.757, 17.697], [1.69, 2.033, 15.113], [7.546, 7.442, 18.154], [4.108, 4.182, 15.516], [3.484, 2.306, 15.8], [1.582, 9.911, 15.089], [2.171, 7.288, 16.015], [8.955, 2.406, 14.155], [6.929, 2.561, 14.7], [10.236, 2.454, 15.937], [4.709, 8.231, 14.774]]}, "notes_on_the_results": {"known_limit": "Where our DFT code holds a lanthanide's 4f shell in the core, it uses pslibrary's PAW files with an added f projector. That projector was set by agreement with VASP, so a repeat in VASP isn't wholly independent. "}, "run_times": ["melt and quench of 2 cells with the learned potential PET-MAD, 64 runs (165 atoms): 3,005 to 5,240 s each on 4 vCPUs (AMD EPYC).", "r²SCAN relaxation in our DFT code, 128 runs (165 atoms): 149 to 958 s each on 16 vCPUs (AMD EPYC, Intel Xeon).", "HSE06 single point in our DFT code, 4 runs (165 atoms): 611 to 1,019 s each on 16 vCPUs (AMD EPYC, Intel Xeon)."]}